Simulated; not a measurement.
{"formula": "Sc2Au3", "space_group": "I4/mmm", "property": "electric field gradients and quadrupole couplings", "method": {"name": "r²SCAN", "program": "dft", "known_error": "These runs use's own PAW data, which differ from the ground state's."}, "notes": ["The gradients are for atoms at rest. Vzz is the tensor's principal value of largest size. A coupling is the size of eQVzz/h, for the isotope's tabulated quadrupole moment Q (Stone, IAEA, INDC(NDS)-0833, 2021). A site's number counts its element's sites in the structure's order.", "Spin–orbit coupling is left out, which can move the gradients at and beside Au. In our tests it moved some heavy elements' by next to nothing, and Bi's in Bi₂Se₃ by over half."], "caution": "Some of these results are doubtful; see the notes after them.", "values": {"sites": {"Sc": {"Vzz_1e21_V_per_m2": 0.26, "asymmetry": 0.0, "isotope": "45Sc", "quadrupole_coupling_size_MHz": 1.39, "highest_NQR_line_MHz": 0.298}, "Au1": {"Vzz_1e21_V_per_m2": -13.6, "asymmetry": 0.0, "Vzz_axis": "along c (towards a neighbouring Au)", "isotope": "197Au", "quadrupole_coupling_size_MHz": 180, "highest_NQR_line_MHz": 90.0}, "Au2": {"Vzz_1e21_V_per_m2": -12.6, "asymmetry": 0.0, "Vzz_axis": "along c (along its bonds to Au and Sc)", "isotope": "197Au", "quadrupole_coupling_size_MHz": 167, "highest_NQR_line_MHz": 83.5}}}, "structure": {"cell": {"a": 3.512, "c": 15.222}, "sites": [["Sc", "4e", 0, 0, 0.3916], ["Au", "2a", 0, 0, 0], ["Au", "4e", 0, 0, 0.1979]], "relaxed_in": "r²SCAN", "starting_structure": "a calculated one, made by putting other elements into a structure from the Materials Project or the Crystallography Open Database and relaxing it with the learned potential PET-OMat"}, "ground_state": {"method": "r²SCAN", "program": "dft", "energy_above_hull_meV_per_atom": 10, "magnetic_order": "none"}, "notes_on_the_results": {"notes": ["By Löwdin's projections in the DFT code, Au1's d orbitals hold 9.62 electrons, and dxy + dx²−y² − (dxz + dyz)/2 − dz² is 0.00, with z along the axis of Vzz; Au2's d orbitals hold 9.62 electrons, and dxy + dx²−y² − (dxz + dyz)/2 − dz² is +0.02, with z along the axis of Vzz. These counts move charge from anions to cations, so they compare only between sites with like neighbours, and to about 0.03 electron. A positive imbalance makes Vzz more positive, but uneven p orbitals, which aren't counted, often outweigh it.", "The gradient at Au1 and Au2 is less sure than the known error says. Those of linear gold(I) were 11 to 38% too small, and those of square-planar gold(III) up to 1.9 mm/s off, most of all where the measured one is near zero.", "At Sc, a coarser mesh of k-points may change the gradient by up to a quarter, or by 0.04 × 10²¹ V/m² where it is small.", "The remaining notes are on the crystal's structure and ground state.", "The crystal's relaxation began in space group Cmcm with 10 atoms in the primitive cell, and ended within 0.03 Å of the higher symmetry of space group I4/mmm."]}, "run_times": {"this_property": ["r²SCAN single point with electric field gradients (5 atoms, 4,608 k-points): 66 s on 4 vCPUs (Intel Xeon).", "r²SCAN single point with electric field gradients on a coarser k-mesh as a check (5 atoms, 1,944 k-points): 13 s on 4 vCPUs (Intel Xeon).", "r²SCAN single point (5 atoms, 1,125 k-points): 15 s on 4 vCPUs (AMD EPYC).", "Together these used 6.3 vCPU-minutes."]}}